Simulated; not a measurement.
{"title": "Selective deposition: a molecule's loss from a full layer of nPrCOOH [butanoic acid] on amorphous HfO₂ with 6.7 OH per nm², by heat", "notation": "A star marks what is bound to the surface. Where an atom or a bond is called the face's, it may be the layer's.", "scope": "Only a few sorts of loss were searched, and “the by-product” is whatever leaves the layer. The molecule's going back as it came isn't among them. A step that takes a proton of the face's was tried only for a molecule with one nearby. No other isomer of what leaves was searched.", "series": [{"series": "Selective deposition: a molecule's loss from a layer of nPrCOOH [butanoic acid] on each surface, by heat", "what_changes": "the surface"}, {"series": "Selective deposition: a molecule's loss from a layer of each inhibitor on amorphous HfO₂ with 6.7 OH per nm², by heat", "what_changes": "the inhibitor"}], "method": {"slab": "The slab was cut from a glass that the learned potential PET-MAD-S 1.6 quenched from the melt, and that r²SCAN+rVV10 relaxed to zero stress. Its lower part is held, and carries three split water molecules. That potential placed the water, and annealed the slab, and r²SCAN+rVV10 then chose among several forms. It carries a layer of C₄H₇O₂ from nPrCOOH, held by O–Hf bonds, in place of some of the face's OH (nPrCOOH + OH* → C₄H₇O₂* + H₂O), with 6 in the cell, or 5.0 per nm². Learned potentials proposed that packing, and it's full by our own criterion. For each sort of loss up to three molecules were tried, from the half that the potential finds better held (or the nearest pairs, for a disulfide), and the easiest is given. A weaker one may go sooner, and the last ones later. For this record DFT relaxed all but the 49 held atoms of the slab's 171 (Hf₂₈C₂₄H₅₀O₆₉), in a periodic cell of 11.05 by 10.82 Å at 92° (1.19 nm²) that is 32.5 Å high.", "dft": "Plane-wave PAW DFT, with a cutoff of 540 eV (around which the plane waves fade out), the Γ point alone, Gaussian smearing of 0.01 eV and a dipole correction. Each gas is one molecule in a box, at the same cutoff. Structures were converged on r²SCAN+rVV10's own forces, to 0.03 eV/Å unless a doubt says otherwise, by our optimiser, in which a learned potential only chooses the next point. Each energy is then a single point with a search for lower electronic states, magnetic ones included. The values in HSE06-D3(BJ), optB88-vdW, rev-vdW-DF2 and ωB97M-V are such single points on r²SCAN+rVV10's structures, and not those methods' own minima or saddles.", "search_for_reactions": "The sorts of reaction were chosen by rule, from the molecule's groups and the face's sites. Each was searched with the potential PET-MAD (PET-MAD-S 1.6, learned from r²SCAN without spin), with D3(BJ) added, from many conformers at a few sites of each kind, by climbing from half-made bonds and by driving them. DFT followed the likeliest paths of the likeliest sorts, going by their tops and by how firmly their products are held. A product is its own path's, and a lower one may lie at another site. A saddle has a negative curvature in DFT, and was followed down on both sides. No barrier was searched for between the layer and a path's own start. A lower path, or another reaction altogether, may exist.", "warnings": "The optimiser's points go through the program's interface for dynamics, which can warn of a trajectory's energy whenever the search jumps to an unrelated structure. A real change of electronic state at a given structure shows against its single point, and is then listed as a doubt.", "states": "All of these are r²SCAN+rVV10's, unless a key names another method. An atom's number is its place in the cell, and a bonded neighbour is any atom within about 1.3 times the sum of the covalent radii, which at a saddle can be a mere contact. Energies count from the surface before the step, with any arriving gas far away. An imaginary wavenumber is from DFT's curvature along a direction that the optimiser's model gave, so its size is a lower limit. A slab's gap and edges are those of the whole thin slab at its k-points, surface states and underside included, so they aren't the material's own. Where a molecule has no bound empty level, its LUMO is a state of its box. The dipole is the whole cell's, and is positive where its positive end is on top. Lists of vibrations hold the other atoms still, and so can give a smaller imaginary one. Positions are those of the molecule and the atoms that hold it, with the vacuum along +z."}, "known_errors": ["This method's transition states missed our check against measurements: r²SCAN+rVV10 put 18 of 19, mostly of small molecules on silicon and metals, lower against the gas than experiments do, and was off by 0.38 eV on average (76% of their mean size, or 3.7 decades in a rate at 250 °C), and rev-vdW-DF2 by 0.30 eV (59%). A second check judged r²SCAN+rVV10's mean errors by pass marks that we fixed beforehand. Its measurements are mostly of small molecules, and its desorptions mostly of weakly bound ones, near 200 K. The 55 free-energy barriers to desorption from metals were 22% off, mostly too high, which passes, but is no better than guessing one value for all (rev-vdW-DF2 was 30% off, mostly too low, and misses). Without Au and Ag r²SCAN+rVV10's error is 32%, which would miss. The 31 on bare oxides and graphite were 18% off, which passes (rev-vdW-DF2 was 29% off, and misses). The 20 prefactors of desorption were 1.5 decades off, mostly too high, which only just passes, but is no better than guessing one value for all. The 16 free-energy barriers to a first reaction on metals were 26% off, mostly too low, which misses (rev-vdW-DF2 was 26% off, mostly too low, and misses). The 14 free-energy barriers to a layer's decomposition on metals were 51% off, mostly too high, which misses, and is no better than guessing one value for all (rev-vdW-DF2 was 50% off, and misses). The worst was four times too high, in a perfect layer that left its fragments no free site, and 3 more layers gave no value. The 10 chances that a precursor reacts at a collision were 4.2 decades off, too high in 8, which misses, and is no better than guessing one value for all (rev-vdW-DF2 was 4.0 decades off, too high in 8, and misses). About half of those references are our estimates from the dose that saturates a face, whereas the calculation is for its best site. The 12 chances that H₂ or CH₄ reacts at a collision with a metal were 1.6 decades off, too high in 12, which passes (rev-vdW-DF2 was 1.0 decades off, too high in 10, and passes). The 43 full layers' densities were 27% off, which misses. On metals the outcome was right for 42 of 43 molecules that react on heating, and 18 of 27 that leave whole, which misses. Another 5 of its slowest cases hadn't ended. No rate was checked for a precursor of Mo, Ru or Hf, on a native oxide, or for any precursor on a layer.", "Outside the rates, energies are electronic ones, extrapolated to no smearing, with no zero-point, thermal or entropy terms and no spin–orbit coupling. They hold for this slab and coverage, and the slab's size wasn't varied for this case.", "The layer is one small, perfect patch, and its neighbours' rearranging adds noise to every energy. A molecule beside a gap, a step or an earlier loss may go much sooner. One that has made further bonds to the face or to its neighbours, which this layer leaves out, may go much later.", "These are calculated steps on ideal slabs, and no forecast of whether or where a film grows, even where the methods agree. A rule that we built on such steps called 22 of 50 published cases of selective deposition rightly (44%), where always saying “no selectivity” gets 25."], "doubts": ["This is one patch of 1.2 nm² of one glass, whose sites differ from each other and from other patches'.", "The step C₄H₇O₂* + H* → nPrCOOH uses up a cell's 2 remaining acidic H, so by itself it can take at most 2 of its 6 molecules, and only thins the layer.", "The step C₄H₇O₂* + H* → C₃H₈ + CO₂* uses up a cell's 2 remaining acidic H, so by itself it can take at most 2 of its 6 molecules, and only thins the layer.", "Some of these results are doubtful; see the notes after them."], "reactions": [{"sort": "leaving with a proton of the face's", "equation": "C₄H₇O₂* + H* → nPrCOOH", "reacting_bonds": {"where_the_path's_search_began": "with the proton of an OH bonded to two Hf, for the first molecule that was tried", "bonds_to_form": ["H93–O138"], "bonds_to_break": ["O70–H93"], "bonds_free_to_break_or_stay": ["O137–Hf72", "O138–Hf73"]}, "outcome": "One saddle was found on the path.", "values": [{"quantity": "energy of the highest saddle, from the surface before it", "eV": {"r²SCAN+rVV10": 1.41, "HSE06-D3(BJ)": 1.47, "optB88-vdW": 1.3, "rev-vdW-DF2": 1.3, "ωB97M-V": 1.47}, "agreement": "The slab's 5 methods with dispersion agree on the sign, and span 0.17 eV, or 12% of r²SCAN+rVV10's value."}, {"quantity": "reaction energy with all the products on the surface, from the surface before it", "eV": {"r²SCAN+rVV10": 1.4, "HSE06-D3(BJ)": 1.46, "optB88-vdW": 1.3, "rev-vdW-DF2": 1.29, "ωB97M-V": 1.47}, "agreement": "The slab's 5 methods with dispersion agree on the sign, and span 0.18 eV, or 13% of r²SCAN+rVV10's value."}, {"quantity": "reaction energy with the by-product in the gas, from the surface before it", "eV": {"r²SCAN+rVV10": 2.61, "HSE06-D3(BJ)": 2.59, "optB88-vdW": 2.64, "rev-vdW-DF2": 2.27, "ωB97M-V": 2.78}, "agreement": "The slab's 5 methods with dispersion agree on the sign, and span 0.51 eV, or 20% of r²SCAN+rVV10's value."}, {"quantity": "desorption energy of the by-product, which includes the surface's relaxation afterwards, with no barrier searched for", "eV": {"r²SCAN+rVV10": 1.2, "HSE06-D3(BJ)": 1.13, "optB88-vdW": 1.34, "rev-vdW-DF2": 0.98, "ωB97M-V": 1.31}, "agreement": "The slab's 5 methods with dispersion agree on the sign, and span 0.36 eV, or 30% of r²SCAN+rVV10's value."}], "states": [{"state": "the path's start", "is": "a minimum", "energy_eV": 0.0, "lengths_Å": {"H93–O138": 3.32, "O70–H93": 1.01, "O137–Hf72": 2.21, "O138–Hf73": 2.16}}, {"state": "the saddle", "is": "a saddle", "energy_eV": 1.41, "lengths_Å": {"H93–O138": 0.98, "O70–H93": 2.23, "O137–Hf72": 2.38, "O138–Hf73": 2.47}, "angles_deg": {"O70–H93–O138": 115, "Hf73–O138–H93": 107}, "imaginary_wavenumber_per_cm": 86, "bonded_neighbours_Å": {"O70": "Hf55 1.92, Hf71 2.03", "Hf72": "8 O at 2.02 to 2.41, C149 2.73", "Hf73": "O66 1.91, O58 1.94, O51 1.97, O112 2.19, O150 2.31, O138 2.47", "H93": "O138 0.98", "O137": "C136 1.21, Hf72 2.38", "O138": "H93 0.98, C136 1.35, Hf73 2.47"}, "bader_charges_e": {"O70": -1.27, "Hf72": 2.72, "Hf73": 2.67, "H93": 0.65, "O137": -1.24, "O138": -1.22}, "gap_eV": {"r²SCAN+rVV10": 3.66, "HSE06-D3(BJ)": 4.82}, "dipole_e_Å": 1.1}, {"state": "the path's end", "is": "a minimum", "energy_eV": 1.4, "lengths_Å": {"H93–O138": 0.98, "O70–H93": 2.51, "O137–Hf72": 2.39, "O138–Hf73": 2.45}, "bonded_neighbours_Å": {"O70": "Hf55 1.92, Hf71 2.03", "Hf72": "8 O at 2.02 to 2.41, C149 2.73", "Hf73": "O66 1.91, O58 1.94, O51 1.97, O112 2.19, O150 2.32, O138 2.45", "H93": "O138 0.98", "O137": "C136 1.21, Hf72 2.39", "O138": "H93 0.98, C136 1.35, Hf73 2.45"}, "bader_charges_e": {"O70": -1.26, "Hf72": 2.72, "Hf73": 2.67, "H93": 0.65, "O137": -1.24, "O138": -1.22}, "gap_eV": {"r²SCAN+rVV10": 3.66, "HSE06-D3(BJ)": 4.81}, "dipole_e_Å": 1.12}, {"state": "the surface after the step", "is": "a minimum", "bonded_neighbours_Å": {"O70": "Hf55 1.90, Hf71 2.01", "Hf72": "O59 2.01, O63 2.03, O75 2.05, O67 2.23, O151 2.28, O66 2.28, O150 2.29, C149 2.66", "Hf73": "O66 1.92, O51 1.95, O58 1.97, O112 2.15, O125 2.36, O150 2.52"}, "bader_charges_e": {"O70": -1.23, "Hf72": 2.7, "Hf73": 2.67}, "gap_eV": {"r²SCAN+rVV10": 3.71, "HSE06-D3(BJ)": 4.82}, "band_edges_from_the_vacuum_eV": {"r²SCAN+rVV10": {"highest_filled": -5.06, "lowest_empty": -1.35}, "HSE06-D3(BJ)": {"highest_filled": -5.71, "lowest_empty": -0.89}}, "dipole_e_Å": 1.0, "other_bonds_since_the_reactants": "Hf73–O125 formed"}, {"state": "the leaving gas", "is": "a molecule of C₄H₈O₂", "lengths_Å": {"H93–O138": 0.97}, "bonded_neighbours_Å": {"H93": "O138 0.97", "O137": "C136 1.20", "O138": "H93 0.97, C136 1.36"}, "bader_charges_e": {"H93": 0.59, "O137": -1.23, "O138": -1.15}, "homo_lumo_gap_eV": {"r²SCAN+rVV10": 6.03, "HSE06-D3(BJ)": 7.21}}], "vibrations_at_its_top": {"method": "r²SCAN+rVV10, harmonic, with imaginary wavenumbers written as negative", "moving_atoms": "C4H8O4", "zero_point_energy_less_the_reactants_eV": -0.0, "wavenumbers_per_cm": [3533, 3106, 3093, 3072, 3043, 3031, 3013, 3002, 1770, 1500, 1492, 1483, 1436, 1397, 1393, 1337, 1317, 1266, 1241, 1161, 1112, 1108, 1056, 962, 938, 899, 879, 757, 695, 675, 568, 545, 500, 453, 400, 374, 341, 304, 288, 261, 195, 187, 142, 107, 99, 75, 45, -78]}, "positions_Å": {"the saddle": "O51 3.80 3.03 14.88; Hf55 4.77 5.99 17.09; O58 4.31 0.28 14.59; O66 6.49 1.93 14.97; O70 6.35 5.11 16.43; Hf71 7.42 6.51 15.41; Hf72 7.94 0.16 15.29; Hf73 4.83 1.66 15.86; H93 5.98 3.43 17.85; O112 3.83 1.15 17.74; C133 9.98 3.92 20.32; C134 9.73 3.36 18.93; C135 8.30 3.66 18.47; C136 7.71 2.60 17.60; O137 8.35 1.77 16.99; O138 6.36 2.57 17.57; H139 10.99 3.71 20.67; H140 9.84 5.01 20.35; H141 9.28 3.49 21.05; H142 9.89 2.28 18.94; H143 10.45 3.77 18.21; H144 7.64 3.79 19.33; H145 8.23 4.59 17.90; O150 6.12 -0.10 16.62", "the surface after the step": "O51 3.79 2.99 14.76; Hf55 4.78 5.75 16.98; O58 4.36 0.32 14.64; O66 6.60 2.01 15.21; O70 6.47 5.07 16.45; Hf71 7.40 6.52 15.40; Hf72 7.96 0.17 15.22; Hf73 4.82 1.77 15.88; O112 3.86 0.80 17.55; O125 4.40 3.44 17.51; O150 6.29 -0.08 16.76"}}, {"sort": "loss of its tail with a proton of the face's", "reacting_bonds": {"where_the_path's_search_began": "with the proton of an OH bonded to two Hf, for the first molecule that was tried", "bonds_to_form": ["H93–C135"], "bonds_to_break": ["C136–C135", "O70–H93"], "pairs_that_the_search_drew_together": ["C136–O70"]}, "outcome": "One saddle was found on the path.", "doubts": ["Some of these results are doubtful; see the notes after them."], "values": [{"quantity": "energy of the highest saddle, from the surface before it", "eV": {"r²SCAN+rVV10": 3.01, "HSE06-D3(BJ)": 3.32, "optB88-vdW": 2.9, "rev-vdW-DF2": 2.91, "ωB97M-V": 3.32}, "agreement": "The slab's 5 methods with dispersion agree on the sign, and span 0.42 eV, or 14% of r²SCAN+rVV10's value."}, {"quantity": "reaction energy with all the products on the surface, from the surface before it", "eV": {"r²SCAN+rVV10": 1.39, "HSE06-D3(BJ)": 1.49, "optB88-vdW": 1.15, "rev-vdW-DF2": 1.19, "ωB97M-V": 1.5}, "agreement": "The slab's 5 methods with dispersion agree on the sign, and span 0.35 eV, or 25% of r²SCAN+rVV10's value."}, {"quantity": "reaction energy with the by-product in the gas, from the surface before it", "eV": {"r²SCAN+rVV10": 1.84, "HSE06-D3(BJ)": 1.93, "optB88-vdW": 1.75, "rev-vdW-DF2": 1.59, "ωB97M-V": 2.0}, "agreement": "The slab's 5 methods with dispersion agree on the sign, and span 0.41 eV, or 22% of r²SCAN+rVV10's value."}, {"quantity": "desorption energy of the by-product, which includes the surface's relaxation afterwards, with no barrier searched for", "eV": {"r²SCAN+rVV10": 0.45, "HSE06-D3(BJ)": 0.44, "optB88-vdW": 0.6, "rev-vdW-DF2": 0.4, "ωB97M-V": 0.51}, "agreement": "The slab's 5 methods with dispersion agree on the sign, and span 0.20 eV, or 44% of r²SCAN+rVV10's value."}], "states": [{"state": "the saddle", "is": "a saddle", "energy_eV": 3.01, "lengths_Å": {"H93–C135": 1.24, "C136–C135": 1.95, "O70–H93": 1.52, "C136–O70": 2.88}, "angles_deg": {"C136–C135–H93": 63, "O70–H93–C135": 160}, "imaginary_wavenumber_per_cm": 772, "bonded_neighbours_Å": {"O70": "Hf55 1.96, Hf71 2.09", "H93": "C135 1.24", "C135": "H145 1.10, H144 1.10, H93 1.24, C134 1.51", "C136": "O137 1.20, O138 1.21"}, "bader_charges_e": {"O70": -1.26, "H93": 0.36, "C135": -0.25, "C136": 2.12}, "gap_eV": {"r²SCAN+rVV10": 3.95, "HSE06-D3(BJ)": 4.99}, "dipole_e_Å": 1.02}, {"state": "the path's end", "is": "a minimum", "energy_eV": 1.39, "lengths_Å": {"H93–C135": 1.09, "C136–C135": 4.57, "O70–H93": 6.41, "C136–O70": 2.71}, "bonded_neighbours_Å": {"O70": "Hf55 1.91, Hf71 2.02", "H93": "C135 1.09", "C135": "H93 1.09, H144 1.09, H145 1.09, C134 1.52", "C136": "O137 1.16, O138 1.16"}, "bader_charges_e": {"O70": -1.25, "H93": -0.02, "C135": 0.04, "C136": 2.36}, "gap_eV": {"r²SCAN+rVV10": 3.76, "HSE06-D3(BJ)": 4.88}, "dipole_e_Å": 0.92, "other_bonds_since_the_reactants": "Hf73–O125 formed, and Hf72–O137 and Hf73–O138 parted"}, {"state": "the surface after the step", "is": "a minimum", "lengths_Å": {"C136–O70": 2.72}, "bonded_neighbours_Å": {"O70": "Hf55 1.91, Hf71 2.02", "C136": "O137 1.16, O138 1.16"}, "bader_charges_e": {"O70": -1.24, "C136": 2.36}, "gap_eV": {"r²SCAN+rVV10": 3.75, "HSE06-D3(BJ)": 4.86}, "band_edges_from_the_vacuum_eV": {"r²SCAN+rVV10": {"highest_filled": -5.11, "lowest_empty": -1.37}, "HSE06-D3(BJ)": {"highest_filled": -5.76, "lowest_empty": -0.9}}, "dipole_e_Å": 0.97, "other_bonds_since_the_reactants": "Hf73–O125 formed, and Hf72–O137 and Hf73–O138 parted"}], "notes_on_the_results": {"doubts": ["By the path's end, Hf72–O137 and Hf73–O138 parted too. The energies include that."]}}], "rates": {"about": "Rates are by transition-state theory, from each named method's energies on r²SCAN+rVV10's structures, with a value for each temperature. The spread is the range of the methods' logarithms. rev-vdW-DF2 and optB88-vdW are close kin, so their agreement shows little. Gases are ideal, with their translation, rigid rotation, symmetry number and spin. Calculated vibrations are r²SCAN+rVV10's harmonic ones, of the whole molecule and of the surface's light atoms that it engages. A small imaginary one counts as real, and any under 50 cm⁻¹ is raised to that. Estimated vibrations come from a rule of ours, which turns a gas's rigid motions into soft vibrations and is fitted to calculated ones, so their prefactors are only typical ones. On 919 calculated states, most of them outside that fit, it misses the free energy's thermal part by 12% on average (about 13-fold in a rate at 280 °C), and by far more with bulky ligands, so it's shifted to match a like calculated state where there is one. Every site is taken to cover 0.2 nm², to match the calculated one, to ignore its neighbours and to trap each molecule that strikes it while it's empty. Desorption follows from that by detailed balance. “At once” marks a constant over kT/h, about 10¹³ s⁻¹, where this theory fails and no spread is given. A reaction's rate is how fast an unreacted site is converted for good, if that were its only reaction. A layer's group that leaves as a molecule counts as lost only once it's in the gas. Tunnelling, other conformers and a weakly bound molecule's free gliding are left out, so the spread isn't the whole error. These are single steps on an ideal face, and not rates of growth.", "celsius": [150, 250, 350, 450], "reactions": [{"equation": "C₄H₇O₂* + H* → nPrCOOH", "vibrations": "calculated", "over_its_transition_state": {"log10_prefactor_per_second_at_250_C": 13.5, "arrhenius_activation_energy_eV_at_250_C": {"r²SCAN+rVV10": 1.44, "rev-vdW-DF2": 1.33, "optB88-vdW": 1.33, "HSE06-D3(BJ)": 1.49, "ωB97M-V": 1.5}, "log10_rate_constant_per_second": {"r²SCAN+rVV10": [-3.7, -0.4, 1.8, 3.4], "rev-vdW-DF2": [-2.4, 0.6, 2.7, 4.2], "optB88-vdW": [-2.4, 0.6, 2.7, 4.2], "HSE06-D3(BJ)": [-4.3, -1.0, 1.4, 3.0], "ωB97M-V": [-4.5, -1.0, 1.3, 3.0], "spread": [2.1, 1.6, 1.4, 1.2]}}, "log10_reverse_rate_constant_per_second": {"r²SCAN+rVV10": [12.6, 12.7, 12.7, 12.7], "rev-vdW-DF2": [12.6, 12.6, 12.7, 12.7], "optB88-vdW": [12.7, 12.7, 12.7, 12.7], "HSE06-D3(BJ)": [12.7, 12.7, 12.7, 12.7], "ωB97M-V": [12.7, 12.7, 12.7, 12.7], "spread": [0.1, 0.1, 0.0, 0.0]}, "desorption_of_its_by_product": {"log10_prefactor_per_second_at_250_C": 18.5, "arrhenius_activation_energy_eV_at_250_C": {"r²SCAN+rVV10": 1.1, "rev-vdW-DF2": 0.88, "optB88-vdW": 1.25, "HSE06-D3(BJ)": 1.03, "ωB97M-V": 1.21}, "log10_rate_constant_per_second": {"r²SCAN+rVV10": [5.3, 7.9, 9.6, 10.8], "rev-vdW-DF2": [8.0, 10.0, 11.4, 12.3], "optB88-vdW": [3.6, 6.5, 8.4, 9.8], "HSE06-D3(BJ)": [6.2, 8.6, 10.2, 11.3], "ωB97M-V": [4.1, 6.8, 8.7, 10.0], "spread": [4.4, 3.5, 3.0, 2.5]}}, "log10_rate_per_site_per_second_if_it_were_the_only_reaction": {"r²SCAN+rVV10": [-11.0, -5.2, -1.3, 1.5], "rev-vdW-DF2": [-7.0, -2.0, 1.4, 3.7], "optB88-vdW": [-11.4, -5.6, -1.6, 1.3], "HSE06-D3(BJ)": [-10.9, -5.1, -1.2, 1.6], "ωB97M-V": [-13.1, -6.9, -2.7, 0.3], "spread": [6.1, 4.9, 4.1, 3.4]}}, {"vibrations": "estimated", "over_its_transition_state": {"log10_prefactor_per_second_at_250_C": 13.5, "log10_rate_constant_per_second": {"r²SCAN+rVV10": [-22.1, -15.3, -10.7, -7.4], "rev-vdW-DF2": [-20.9, -14.3, -9.9, -6.6], "optB88-vdW": [-20.8, -14.3, -9.8, -6.6], "HSE06-D3(BJ)": [-25.8, -18.3, -13.2, -9.5], "ωB97M-V": [-25.8, -18.3, -13.2, -9.5], "spread": [5.0, 4.0, 3.4, 2.9]}}, "log10_rate_per_site_per_second_if_it_were_the_only_reaction": {"r²SCAN+rVV10": [-22.1, -15.3, -10.7, -7.4], "rev-vdW-DF2": [-20.9, -14.3, -9.9, -6.6], "optB88-vdW": [-20.8, -14.3, -9.8, -6.6], "HSE06-D3(BJ)": [-25.8, -18.3, -13.2, -9.5], "ωB97M-V": [-25.8, -18.3, -13.2, -9.5], "spread": [5.0, 4.0, 3.4, 2.9]}}]}, "notes_on_the_results": {"doubts": ["The layer is crowded, in that its weakest molecule gains 0.7 eV less than a lone one in r²SCAN+rVV10. Any one molecule's loss can relieve that, so a fast loss may only thin the layer."]}, "run_times": ["r²SCAN+rVV10 relaxation, with the learned potential PET-MAD choosing the steps, 3 runs (157 to 171 atoms): 70 to 220 s each on 16 vCPUs (AMD EPYC, Intel Xeon).", "r²SCAN+rVV10 single point, with a search for lower electronic states, 11 runs (157 to 171 atoms): 113 to 558 s each on 16 vCPUs (AMD EPYC, Intel Xeon).", "search for the step's paths with the learned potential PET-MAD and D3(BJ), 2 runs (171 atoms): 6,418 to 6,578 s each on 32 vCPUs (AMD EPYC).", "r²SCAN+rVV10 search for saddles and their ends in the DFT code, with the learned potential PET-MAD choosing the steps, 2 runs (171 atoms): 870 to 3,924 s each on 16 vCPUs (AMD EPYC, Intel Xeon).", "r²SCAN+rVV10 relaxation of a molecule in the DFT code, with the learned potential PET-MAD choosing the steps, 2 runs (11 to 14 atoms): 33 to 67 s each on 8 vCPUs (AMD EPYC, Intel Xeon).", "r²SCAN+rVV10 single point of a molecule in the DFT code, with a search for lower electronic states, 2 runs (11 to 14 atoms): 22 to 77 s each on 8 vCPUs (AMD EPYC, Intel Xeon).", "rev-vdW-DF2 single point of a molecule in the DFT code, with a search for lower electronic states, 2 runs (11 to 14 atoms): 23 to 70 s each on 8 vCPUs (AMD EPYC, Intel Xeon).", "optB88-vdW single point of a molecule in the DFT code, with a search for lower electronic states, 2 runs (11 to 14 atoms): 24 to 84 s each on 8 vCPUs (AMD EPYC, Intel Xeon).", "HSE06-D3(BJ) single point of a molecule in the DFT code, with a search for lower electronic states, 2 runs (11 to 14 atoms): 28 to 102 s each on 8 vCPUs (AMD EPYC, Intel Xeon).", "ωB97M-V single point of a molecule in the DFT code, with a search for lower electronic states, 2 runs (11 to 14 atoms): 71 to 311 s each on 8 vCPUs (AMD EPYC, Intel Xeon).", "rev-vdW-DF2 single point, with a search for lower electronic states (171 atoms): 128 s on 16 vCPUs (AMD EPYC).", "optB88-vdW single point, with a search for lower electronic states (171 atoms): 84 s on 16 vCPUs (AMD EPYC).", "HSE06-D3(BJ) single point, with a search for lower electronic states (171 atoms): 483 s on 16 vCPUs (AMD EPYC).", "ωB97M-V single point, with a search for lower electronic states (171 atoms): 2,401 s on 16 vCPUs (AMD EPYC).", "rev-vdW-DF2 single points on 3 structures in the DFT code, with a search for lower electronic states, 2 runs (171 atoms): 189 to 237 s each on 16 vCPUs (AMD EPYC).", "optB88-vdW single points on 3 structures in the DFT code, with a search for lower electronic states, 2 runs (171 atoms): 256 to 345 s each on 16 vCPUs (AMD EPYC).", "HSE06-D3(BJ) single points on 3 structures in the DFT code, with a search for lower electronic states, 2 runs (171 atoms): 1,732 to 1,758 s each on 16 vCPUs (AMD EPYC).", "ωB97M-V single points on 3 structures in the DFT code, with a search for lower electronic states, 2 runs (171 atoms): 5,423 to 6,864 s each on 16 vCPUs (AMD EPYC).", "r²SCAN+rVV10 force constants by finite differences in the DFT code, 9 runs (157 to 171 atoms): 114 to 2,951 s each on 16 vCPUs (AMD EPYC, Intel Xeon).", "r²SCAN+rVV10 force constants by finite differences in the DFT code (14 atoms): 1,160 s on 8 vCPUs (Intel Xeon)."]}